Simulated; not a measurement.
{"formula": "RbLiBr2", "space_group": "Cmcm", "property": "refractive index and optical absorption", "method": {"name": "r²SCAN+rVV10 by independent particles, moved to HSE06's gap, without excitons, local fields, phonons or spin–orbit coupling", "program": "dft", "known_error": "In our tests on 54 crystals with direct gaps over 1.2 eV, it missed the refractive index measured below the gap by 3% on average, while Abbe numbers were about a quarter too high, and absorption near the edge was often only half the measured."}, "notes": ["The onsets rest on HSE06's gap, which is too narrow in such halides, and leave out excitons, which lower a real edge and so take back part of that error. In our tests on five, that gap lay from 1.5 eV under the measured edge of absorption to 0.3 above it.", "The remaining notes are on the crystal's structure and ground state.", "The gap of a halide in r²SCAN+rVV10 is typically 25 to 35% too narrow, by our tests."], "caution": "Some of these results are doubtful; see the notes after them.", "structure": {"cell": {"a": 4.334, "b": 15.041, "c": 7.524}, "sites": [["Rb", "4c", 0, 0.3733, 0.25], ["Li", "4c", 0, 0.1083, 0.25], ["Br", "4a", 0, 0, 0], ["Br", "4c", 0, 0.6962, 0.25]], "relaxed_in": "r²SCAN+rVV10", "starting_structure": "a measured one from the Crystallography Open Database"}, "values": {"refractive_index_at_long_wavelengths": 1.66, "electronic_permittivity": 2.75, "refractive_index_at_589_nm": 1.68, "refractive_index_at_589_nm_by_polarisation": {"along a": 1.68, "along b": 1.69, "along c": 1.68}, "birefringence_at_long_wavelengths": 0.009, "birefringence_at_589_nm": 0.01, "abbe_number": 40, "onset_of_direct_absorption_at_1_per_μm_eV": 5.76, "onset_above_band_gap_eV": 0.19, "onset_of_direct_absorption_at_10_per_μm_eV": 6.72, "direct_absorption_at_589_nm_per_μm": 0, "efficiency_of_an_ideal_solar_cell_0.5_μm_thick_by_direct_absorption_percent": 0.0}, "ground_state": {"method": "r²SCAN+rVV10", "program": "dft", "energy_above_hull_meV_per_atom": 1, "magnetic_order": "none"}, "notes_on_the_results": {"notes": ["Every transition is moved up by 0.60 eV, which makes the least direct gap 5.57 eV, as in HSE06. That is also its band gap.", "The transition across r²SCAN+rVV10's least direct gap, at Γ, is allowed: its Kane energy 2|p|²/m is 1.50 eV, as a mean over polarisations (0.00 along a, 0.00 along b and 4.5 along c).", "Some polarisation reaches 1 per μm at 5.60 eV, and at 5.90 eV all of them do, a spread of 0.30 eV. By axis, it is first reached at 5.84 eV along a, 5.90 eV along b and 5.60 eV along c.", "Up to 13 eV, the mean ε₂, smoothed, has peaks of 4.0 at 7.8 eV, 4.7 at 8.6 eV and 3.8 at 10.9 eV.", "Spin–orbit coupling, which is left out, narrows the band gap by 0.09 eV, and may move the onsets by as much."]}, "run_times": {"this_property": ["HSE06 single point with band energies (8 atoms, 36 k-points, bands at 3 k-points): 10 s on 16 vCPUs (AMD EPYC).", "r²SCAN+rVV10 single point with independent-particle optics, 2 runs (8 atoms, 80 k-points): 15 s (1 k-point for the optics, 24 empty bands) and 70 s (44 empty bands) on 4 vCPUs (AMD EPYC).", "Together these used 8.3 vCPU-minutes."]}}